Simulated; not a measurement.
{"formula": "In7Bi3", "space_group": "Cmmm", "property": "plasma frequency and Fermi velocity", "method": {"name": "r²SCAN+rVV10", "program": "The DFT code and BoltzTraP2 26.3.1", "known_error": "In our tests on 28 metals, its plasma frequencies missed the measured ones by 13% in the median and were mostly too high, most of all in the magnets Fe and FeSn, at 1.7 and 2.6 times the measured."}, "notes": ["The sums over the Fermi surface are at 300 K, without spin–orbit coupling. The plasma frequency is Drude's, unscreened. All electrons are taken to have one mean free path λ, which isn't calculated. Correlations that make electrons heavier are left out."], "caution": "Some of these results are doubtful; see the notes after them.", "values": {"plasma_frequency_eV": 6.07, "rms_fermi_velocity_1e5_m_per_s": 9.23, "resistivity_times_mean_free_path_1e-16_ohm_m2": 13.3, "lowest_plasma_frequency_eV": 5.21, "highest_plasma_frequency_eV": 6.77, "resistivity_times_mean_free_path_along_best_axis_1e-16_ohm_m2": 10.9, "resistivity_times_mean_free_path_along_worst_axis_1e-16_ohm_m2": 16.5}, "structure": {"cell": {"a": 4.835, "b": 17.602, "c": 6.633}, "sites": [["In", "2a", 0, 0, 0], ["In", "4j", 0, 0.1941, 0.5], ["In", "8n", 0, 0.4037, 0.2525], ["Bi", "2d", 0, 0, 0.5], ["Bi", "4i", 0, 0.1892, 0]], "relaxed_in": "r²SCAN+rVV10", "starting_structure": "a calculated one from the Alexandria database"}, "ground_state": {"method": "r²SCAN+rVV10", "program": "dft", "energy_above_hull_meV_per_atom": 64, "magnetic_order": "none"}, "notes_on_the_results": {"notes": ["The plasma frequency is 6.77 eV along a, 6.12 along c and 5.21 along b, with a root mean square of 6.07. On their own k-mesh, these sums have 0.47 states per eV and atom at the Fermi level.", "The resistivity times λ is 10.9 × 10⁻¹⁶ Ω m² along a, 13.5 along c and 16.5 along b, with a harmonic mean of 13.3.", "A check of the slopes at some points suggests that the interpolation makes the plasma frequency about 4% too low.", "The remaining notes are on the crystal's structure and ground state.", "The crystal's relaxation began in space group C2/m with 10 atoms in the primitive cell, and ended within 0.03 Å of the higher symmetry of space group Cmmm."]}, "run_times": {"this_property": ["r²SCAN+rVV10 single point with band energies, 17 runs (10 atoms, 162 k-points): from 14 s (bands at 82 k-points) to 74 s (bands at 1,906 k-points) on 16 vCPUs (AMD EPYC), summing to 12 min.", "BoltzTraP2, band interpolation and Boltzmann transport, 4 runs (10 atoms): from 7 s (7 bands, 82 irreducible k-points) to 22 s (8 bands, 1,504 irreducible k-points) on 4 vCPUs (Intel Xeon), summing to 56 s.", "BoltzTraP2, band interpolation and Boltzmann transport, 2 runs (10 atoms): 50 s (7 bands, 4,129 irreducible k-points) and 6.4 min (8 bands, 11,438 irreducible k-points) on 32 vCPUs (AMD EPYC).", "Together these used 7.1 vCPU-hours."]}}